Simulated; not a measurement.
{"formula": "Bi2ZnMnO6", "space_group": "R3", "property": "refractive index and optical absorption", "method": {"name": "r²SCAN+U by independent particles, moved to HSE06's gap, without excitons, local fields, phonons or spin–orbit coupling", "program": "dft", "known_error": "We have no test on magnets, and in our tests on 54 other crystals with direct gaps over 1.2 eV, it missed the refractive index measured below the gap by 3% on average."}, "notes": ["In a magnet one shift for all transitions is crude, and those within an ion's own shell, which colour many such crystals, are missing. If p, d or f levels of Bi form a band edge, spin–orbit coupling mixes them, which can brighten a weak or forbidden transition, though not one that parity forbids.", "Spin–orbit coupling, which is left out, narrows the band gap by an estimated 0.06 eV, and may move the onsets by as much.", "The onsets share the error of HSE06's gap. In our tests on 44 magnetic insulators of 3d metals, HSE06 missed the measured gap, mostly an edge of absorption, by 0.7 eV on average, and was usually too wide.", "The remaining notes are on the crystal's structure and ground state.", "In our tests on oxides, the gap in r²SCAN with a U missed measured ones by 0.5 eV on average, and was about as often too wide as too narrow.", "r²SCAN+U can choose the wrong magnetic order, or give one to a crystal that really has none."], "caution": "Some of these results are doubtful; see the notes after them.", "structure": {"cell": {"a": 5.54, "c": 13.658}, "sites": [["Bi", "3a", 0, 0, 0], ["Bi", "3a", 0, 0, 0.4968], ["Zn", "3a", 0, 0, 0.2281], ["Mn", "3a", 0, 0, 0.7156], ["O", "9b", 0.1033, 0.3334, 0.7862], ["O", "9b", 0.1132, 0.7466, 0.2917]], "relaxed_in": "r²SCAN+U (U = 1.7 eV on Mn)", "starting_structure": "a calculated one from the Alexandria database"}, "values": {"refractive_index_at_long_wavelengths": 2.56, "electronic_permittivity": 6.55, "refractive_index_at_589_nm": 2.73, "refractive_index_at_589_nm_by_polarisation": {"across c": 2.76, "along c": 2.68}, "birefringence_at_long_wavelengths": 0.064, "birefringence_at_589_nm": 0.088, "abbe_number": null, "onset_of_direct_absorption_at_1_per_μm_eV": 2.76, "onset_above_band_gap_eV": 0.2, "onset_of_direct_absorption_at_10_per_μm_eV": 3.44, "direct_absorption_at_589_nm_per_μm": 0, "efficiency_of_an_ideal_solar_cell_0.5_μm_thick_by_direct_absorption_percent": 7.6}, "ground_state": {"method": "r²SCAN+U", "program": "dft", "energy_above_hull_meV_per_atom": 27, "magnetic_order": "antiferromagnetic"}, "notes_on_the_results": {"notes": ["Every transition is moved up by 0.86 eV, which makes the least direct gap 2.67 eV, as in HSE06. The band gap in HSE06 is 2.56 eV, and without phonons nothing is absorbed between the two.", "The transition across r²SCAN+U's least direct gap is weak: its Kane energy 2|p|²/m is 0.08 eV, as a mean over polarisations (0.12 across c and 0.02 along c). The first transition at that point whose mean Kane energy is 1 eV or more lies 1.43 eV higher.", "The polarisations' onsets lie close together: their spread, from where one reaches 1 per μm to where all do, is 0.05 eV.", "Up to 10 eV, the mean ε₂, smoothed by 0.1 eV, has peaks of 7.1 at 4.2 eV, 9.1 at 5.7 eV and 8.7 at 7.3 eV.", "The mean index rises by 0.1845 from 656 to 486 nm, for an Abbe number of 9.4, which doesn't count, since the crystal absorbs at or near those wavelengths.", "Sunlight (AM1.5G) offers 5.5 mA/cm² above the band gap of 2.56 eV, of which a film 500 nm thick on a mirror, with no reflection at its front, absorbs 3.7 by direct transitions. With only the radiative loss of a perfect absorber with that gap, a film's efficiency would be 7.6%.", "The order of its spins splits polarisations that the given structure makes alike, so the spread of the onsets is unsure, and the birefringence may owe something to that order."]}, "run_times": {"this_property": ["HSE06 single point with band energies (20 atoms, 32 k-points, bands at 1 k-point, spin-polarised): 91 s on 16 vCPUs (AMD EPYC).", "r²SCAN+U single point with independent-particle optics, 2 runs (20 atoms, 200 k-points, spin-polarised): 2.4 min (1 k-point for the optics, 38 empty bands) and 37 min (65 empty bands, k·p interpolation between the k-points) on 16 vCPUs (AMD EPYC).", "Together these used 11 vCPU-hours."]}}